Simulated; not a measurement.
{"formula": "AgRhF5", "space_group": "C2/c", "property": "electronic permittivity and Born charges", "method": {"name": "HSE06 perturbation theory, with the ions held, on the structure from r²SCAN, in its magnetic order", "program": "dft", "known_error": "In our tests of HSE06 on 15 magnetic insulators, beside four in which it gave no value or didn't finish, the electronic permittivity was typically 6% from the measured one, and no crystal's mean error was much over 10%, except in two compounds of Eu, whose values were 20 and 51% too high, but no tested crystal had a moment on a 4d or 5d metal."}, "notes": ["The indices and the reflectance, at normal incidence, hold well below the gap and above the vibrations, and the polarisability is by Clausius and Mossotti's relation. A single permittivity is a mean over directions, and the single index and the reflectance follow from the mean electronic permittivity. The principal indices are listed lowest first, and the birefringence is their spread.", "Tensors have x along a and y in the plane of a and b, and a Born tensor is that of the atom at its site's listed position, with a row for each direction of the field. An element's sites are numbered in the structure's order.", "The structure's stability wasn't tested in HSE06.", "The remaining notes are on the crystal's structure and ground state.", "r²SCAN can choose the wrong magnetic order, or give one to a crystal that really has none."], "caution": "Some of these results are doubtful; see the notes after them.", "structure": {"cell": {"a": 8.674, "b": 6.708, "c": 7.483, "beta": 112.02}, "sites": [["Ag", "4e", 0, 0.4733, 0.25], ["Rh", "4a", 0, 0, 0], ["F", "4e", 0, 0.0986, 0.25], ["F", "8f", 0.0654, 0.2689, 0.979], ["F", "8f", 0.2249, 0.0834, 0.6255]], "relaxed_in": "r²SCAN", "starting_structure": "a calculated one from the Alexandria database"}, "values": {"electronic_permittivity": 5.0, "refractive_index": 2.24, "principal_refractive_indices": [1.786, 2.021, 2.777], "birefringence": 0.991, "reflectance_below_the_gap": 0.146, "electronic_polarisability_Å3_per_formula_unit": 13.8, "electronic_permittivity_tensor": [[6.82, 0, 1.8], [0, 4.08, 0], [1.8, 0, 4.09]], "born_charges_e": [{"site": "Ag", "mean": 1.09, "tensor": [[0.78, 0, -0.25], [0, 1.46, 0], [-0.14, 0, 1.03]]}, {"site": "Rh", "mean": 4.41, "tensor": [[5.18, 0.46, 0.76], [0.26, 4.16, 0.15], [0.98, 0.5, 3.88]]}, {"site": "F1", "mean": -1.07, "tensor": [[-0.56, 0, 0.83], [0, -0.39, 0], [0.82, 0, -2.26]]}, {"site": "F2", "mean": -1.11, "tensor": [[-0.74, -0.54, -0.01], [-0.21, -1.99, -0.02], [-0.05, 0.16, -0.61]]}, {"site": "F3", "mean": -1.1, "tensor": [[-1.97, -0.04, -0.66], [-0.06, -0.62, -0.09], [-0.78, -0.06, -0.72]]}]}, "ground_state": {"method": "r²SCAN", "program": "dft", "energy_above_hull_meV_per_atom": 15, "magnetic_order": "ferromagnetic", "kind_of_order_is_decided_in_this_method": false}, "notes_on_the_results": {"notes": ["Where the gap without exact exchange is narrow or closed, as it is here, HSE06's electronic permittivity can be far off.", "The remaining notes are on the crystal's structure and ground state.", "Another structure of this formula, one built by analogy with a form of AgCoF₅, in space group C2/c too but with its atoms arranged differently, lies 8 meV per atom below the crystal.", "The magnetic order is undecided, since the lowest states are too close to rank with confidence.", "The gap depends on the order: in r²SCAN and on the same k-points, another state, with opposed spins and no net moment, has a gap that is 0.17 eV wider.", "Without a U, the gap in r²SCAN of a compound with moments on an open d shell can be several times too narrow.", "The ground state leaves out spin–orbit coupling, which is strong on Rh, and can change or remove the moments, and with them the order and any gap."]}, "run_times": {"this_property": ["HSE06 single point (14 atoms, 45 k-points, spin-polarised): 68 s on 16 vCPUs (Intel Xeon).", "HSE06 DFPT permittivity and Born charges with their ground state (14 atoms, 45 k-points, further k-points of its own for the field's response, spin-polarised): 15 min on 32 vCPUs (Intel Xeon).", "Together these used 8.5 vCPU-hours."]}}